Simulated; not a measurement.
{"formula": "Sc7Mg2", "space_group": "P-31m", "property": "magnetic moments under pressure", "method": {"name": "r²SCAN, from cells of slightly less and more volume with the shape and atoms relaxed, at 0 K", "program": "dft", "known_error": "In our tests of r²SCAN on three strongly magnetic metals, the net moment's fall with pressure was within 12% of the measured one in two of them, but three times too small in YFe₂, and in 29 crystals whose d ln m/d ln V was 1 or more, another meta-GGA found no magnetic order in half, and typically differed by a factor of two in the rest."}, "notes": ["The remaining notes are on the crystal's structure and ground state.", "r²SCAN can give a metal moments that are too large, or that the real one lacks, and can choose the wrong order."], "structure": {"cell": {"a": 5.653, "c": 8.027}, "sites": [["Sc", "1a", 0, 0, 0], ["Sc", "6k", 0.3313, 0, 0.338], ["Mg", "2c", "1/3", "2/3", 0]], "relaxed_in": "r²SCAN", "starting_structure": "a calculated one from the Alexandria database"}, "values": {"log_moment_slope_with_log_volume": 1.12, "hydrostatic_bulk_modulus_GPa": 51.4}, "ground_state": {"method": "r²SCAN", "program": "dft", "energy_above_hull_meV_per_atom": 66, "magnetic_order": "ferrimagnetic"}, "notes_on_the_results": {"notes": ["With 2% less and more volume (steps of 0.02 in ln V), and the shape and atoms relaxed, in the same magnetic order, the pressure changes by +1.06 and −0.99 GPa, which is a bulk modulus of 51.4 GPa. Each 1% of volume changes a by 0.34% and c by 0.32%.", "The integral of the spin density's size, which is 0.45 μB per atom, changes by −2.29% when squeezed and by +2.20% when stretched, so d ln m/d ln V is 1.12. The net moment changes by −0.035 and +0.034 μB per formula unit."]}, "run_times": {"this_property": ["r²SCAN relaxation in a fixed cell, 5 runs (9 atoms, 375 k-points, spin-polarised): from 10 s (1 step) to 46 s (3 steps) on 16 vCPUs, summing to 2.2 min."]}}